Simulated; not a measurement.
{"formula": "LiBiHfS4", "space_group": "Imma", "property": "band gap", "method": {"name": "HSE06, without phonons or spin–orbit coupling, but for the values that name the coupling", "program": "dft", "known_error": "In our tests on 150 semiconductors to which it gave 1 to 4 eV, HSE06 missed the measured gap by 0.3 eV on average, and was up to about 1 eV too narrow in ionic ones."}, "notes": ["The change that spin–orbit coupling makes to the gap is from HSE06 made self-consistent with it.", "Coordinates of k are in the reciprocal axes of the conventional cell."], "structure": {"cell": {"a": 7.521, "b": 7.897, "c": 11.188}, "sites": [["Li", "4e", 0, 0.25, 0.6242], ["Bi", "4a", 0, 0, 0], ["Hf", "4c", 0.25, 0.25, 0.25], ["S", "8h", 0, 0.0261, 0.2492], ["S", "8i", 0.2416, 0.25, 0.4767]], "relaxed_in": "r²SCAN", "starting_structure": "a calculated one from the Alexandria database"}, "values": {"band_gap_eV": 1.83, "gap_type": "indirect, but nearly direct", "valence_top_at": "zone-boundary point k = (0, 0, 1)", "conduction_bottom_at": "Γ", "least_direct_gap_eV": 1.85, "least_direct_gap_at": "zone-boundary point k = (0, 0, 1)", "band_gap_with_spin_orbit_eV": 1.8, "least_direct_gap_with_spin_orbit_eV": 1.81}, "ground_state": {"method": "r²SCAN", "program": "dft", "energy_above_hull_meV_per_atom": 5, "band_gap_eV": 1.39, "band_gap_with_spin_orbit_eV": 1.36, "magnetic_order": "none"}, "run_times": {"this_property": ["HSE06 single point with band energies (14 atoms, 48 k-points, bands at 3 k-points): 40 s on 16 vCPUs (Intel Xeon).", "HSE06 single point (14 atoms, 16 k-points): 13 s on 16 vCPUs (Intel Xeon).", "HSE06+SOC single point (14 atoms, 16 k-points): 2.9 min on 16 vCPUs (Intel Xeon).", "Together these used 60 vCPU-minutes."]}}